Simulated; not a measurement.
{"formula": "CuMg2F6", "space_group": "Cmce", "property": "band gap and magnetic moments under pressure", "method": {"name": "r²SCAN, from cells of slightly less and more volume with the shape and atoms relaxed, at 0 K", "program": "dft", "known_error": "In our tests of r²SCAN on nine mostly stiff crystals without moments, the gap's dE/d ln V was on average 1.0 eV from the measured one and its dE/dP 7 meV per GPa, though a soft crystal's error per GPa can be many times that, and those tests say nothing of a magnet's slopes."}, "notes": ["The remaining notes are on the crystal's structure and ground state.", "r²SCAN can choose the wrong magnetic order, or give one to a crystal that really has none."], "caution": "Some of these results are doubtful; see the notes after them.", "values": {"gap_slope_with_pressure_meV_per_GPa": -15.1, "gap_slope_with_log_volume_eV": 1.01, "least_direct_gap_slope_with_log_volume_eV": 1.1, "log_moment_slope_with_log_volume": 0.04, "hydrostatic_bulk_modulus_GPa": 66.7}, "structure": {"cell": {"a": 14.856, "b": 5.274, "c": 4.889}, "sites": [["Cu", "4a", 0, 0, 0], ["Mg", "8d", 0.3332, 0, 0], ["F", "8e", 0.25, 0.1637, 0.25], ["F", "16g", 0.0889, 0.16, 0.7806]], "relaxed_in": "r²SCAN", "starting_structure": "a guess, made by putting other elements into another crystal's structure, and relaxing or resizing it with learned potentials"}, "ground_state": {"method": "r²SCAN", "program": "dft", "energy_above_hull_meV_per_atom": 86, "band_gap_eV": 2.14, "magnetic_order": "ferromagnetic", "kind_of_order_is_decided_in_this_method": false}, "notes_on_the_results": {"notes": ["With 2% less and more volume (steps of 0.02 in ln V), and the shape and atoms relaxed, in the same magnetic order, the pressure changes by +1.44 and −1.23 GPa, which is a bulk modulus of 66.7 GPa. Each 1% of volume changes a by 0.20%, b by 0.67% and c by 0.13%.", "The r²SCAN gap changes by −22 meV when squeezed and by +18 meV when stretched, so dE/d ln V is 1.01 eV and dE/dP is −15.1 meV per GPa.", "The least direct gap changes by −21 meV when squeezed and by +23 meV when stretched, so its dE/d ln V is 1.10 eV and its dE/dP is −16.5 meV per GPa.", "The integral of the spin density's size, which is 0.12 μB per atom, changes by −0.07% when squeezed and by +0.07% when stretched, so d ln m/d ln V is 0.04. The net moment doesn't change.", "A small strain leads to a lower energy, so the structure may be unstable, and these results are for it with its symmetry kept.", "The remaining notes are on the crystal's structure and ground state.", "Another structure of this formula, one from Alexandria in space group P4_2/mnm, lies 60 meV per atom below the crystal.", "The magnetic order is undecided, since the lowest states are too close to rank with confidence.", "The gap depends on the order: in r²SCAN and on the same k-points, another state, with opposed spins and no net moment, has a gap that is 0.05 eV wider.", "Without a U, the gap in r²SCAN of a compound with moments on an open d shell can be several times too narrow."]}, "run_times": {"this_property": ["r²SCAN relaxation in a fixed cell, 6 runs (18 atoms, 192 k-points, spin-polarised): from 12 s (4 steps) to 37 s (5 steps) on 16 vCPUs, summing to 1.9 min.", "r²SCAN single point with band energies, 3 runs (18 atoms, 192 k-points, spin-polarised): from 8 s (bands at 48 k-points) to 32 s (bands at 47 k-points) on 16 vCPUs, summing to 49 s.", "Together these used 44 vCPU-minutes."]}}